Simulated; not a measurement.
{"step": "HCN* → CN* + H*", "face": "Pt(111)", "about": "Part of a network of reactions for the thermal atomic layer deposition of Pt on itself. The slab was cut from the crystal at rev-vdW-DF2's lattice (a = 3.954 Å), and is 6.8 Å thick, with its lowest 50% of atoms held. In rev-vdW-DF2's tests of this slab with Cl, CO and an adatom, a finer k-mesh than the energies' moved an energy of adsorption by up to 0.02 eV (1.5%), a wider cell (where the site was the same) by 0.03 eV (1.7%), and more held layers by 0.04 eV (2.7%), where the percentages are of those energies' mean size.", "method": "Plane-wave PAW DFT in our DFT code. rev-vdW-DF2 made the structures and vibrations, from starts that learned potentials proposed, and r²SCAN+rVV10, optB88-vdW and RPBE are single points on those structures. optB88-vdW is close kin to rev-vdW-DF2, so their agreement shows little, and RPBE has no dispersion, so it binds large fragments too weakly. A star marks what is adsorbed. Each fragment is alone in its cell on a clean face, where a film that grows is crowded and rough. Energies are electronic, with no zero-point energy unless they say so. The slab is Pt76, with its lowest 38 atoms held, in a cell of 1.29 nm² by 22.5 Å, with a dipole correction. Its k-mesh is 2×2 shifted for structures and 3×3 shifted for energies, which are extrapolated from a Gaussian smearing of 0.2 eV. Each energy had a search for lower electronic states. rev-vdW-DF2's also tested for a magnet, and the other methods have spin only where it found one. Wavenumbers are with the slab held still, so by the reduced mass the stretch of a bond to one of its atoms is too low, by up to about half where that atom is much the lighter. Reactants and products are each at their lowest found, and apart, from runs that aren't among those timed here. Free molecules and solids were relaxed in rev-vdW-DF2 too, in cells and meshes of their own, and each method has one cutoff for them and the slab. Atoms count as bonded within 1.22 times the sum of their covalent radii plus 0.1 Å, and hollows of different stacking aren't told apart.", "search": "The learned potential PET-MAD began 18 scans and 40 guesses with the bonds half made, and refined the lowest, which it also tried at 24 other places. Another learned potential climbed from 32 copies of the lowest tops. DFT tried 3 of the lowest paths, and a lower one may exist. Moves between sites and conformers are taken to be faster than the step. One calculator jumped between all these structures, which is the likely cause of any warning on its trajectory's energy.", "known_errors": ["Against 15 barriers of small molecules on Ru, Rh, Ir and NiAl, derived from measurements (three are those of functionals that match molecular beams, one of them RPBE), the mean absolute error was 0.41 eV (46% of the mean size) in rev-vdW-DF2, 0.50 (55%) in r²SCAN+rVV10, 0.35 (39%) in optB88-vdW and 0.16 (18%) in RPBE. On average rev-vdW-DF2 put the 7 from the gas 0.56 eV (77%) too low, the 5 splittings on the surface 0.29 eV (31%) too low and the 3 recombinations 0.28 eV (22%) too high. In rev-vdW-DF2, 29 differences between them of over 0.2 eV (0.87 on average) were 58% off, and 86% had the right sign. So rev-vdW-DF2 missed our pass mark (0.2 eV and 25%, with differences under 50% off and 85% right in sign). RPBE met it. Trends between faces are barely tested. No measured case had a halogen, a precursor or a large ligand, or was on Mo or a silicide.", "A random 162 steps were searched again on PET-MAD alone, about three times as hard and from another seed. In rev-vdW-DF2 its top was over 0.1 eV lower (about 14% of a typical barrier) in 24, and that much higher in 11. Only 10 of the lower ones were converged saddles that lead to the products, and those were at most 0.5 eV lower.", "As a test of the program alone, VASP made r²SCAN+rVV10 single points on the same structures for 1099 steps of smaller fragments without spin. Its barriers differed from our DFT code's by a mean 0.004 eV (0.6% of their mean size), and by at most 0.03."], "outcome": "The top is a saddle that was converged on DFT's forces, with a negative curvature along its mode. DFT relaxations from its two sides gave the structures before and after it. Those could stop at 0.05 eV/Å, so either may be a shelf and no true minimum.", "top_above_the_reactants_eV": {"rev-vdW-DF2": 0.97, "r²SCAN+rVV10": 0.88, "optB88-vdW": 1.08, "RPBE": 1.09, "range": "0.21 eV, 21% of their mean size (0.20 eV without RPBE)"}, "top_above_the_free_molecule_eV": {"rev-vdW-DF2": -0.15, "r²SCAN+rVV10": -0.48, "optB88-vdW": 0.01, "RPBE": 0.62, "range": "1.10 eV, 349% of their mean size (0.49 eV without RPBE)", "signs": "differ, but only by RPBE's"}, "reaction_energy_eV": {"rev-vdW-DF2": 0.1, "r²SCAN+rVV10": -0.1, "optB88-vdW": 0.22, "RPBE": 0.24, "range": "0.34 eV, 206% of their mean size (0.32 eV without RPBE)", "signs": "differ"}, "rates": {"about": "By transition-state theory, at kT/h over the highest in free energy of the top and the two sides, with no tunnelling, diffusion or count of equivalent paths. Where two fragments meet, a constant is per site, and is to be multiplied by both coverages. The adsorbate's atoms vibrate harmonically on a rigid slab, with imaginary modes and those under 50 cm⁻¹ raised to that, which understates the entropy of what is loosely bound.", "°C": [200, 300, 400], "forward": {"rev-vdW-DF2_zero_point_change_to_the_top_eV": -0.16, "rev-vdW-DF2_prefactor_over_the_top_at_300_°C_per_s": "1.5e+13", "log10_rate_constant_per_s": {"rev-vdW-DF2": [4.5, 6.1, 7.2], "r²SCAN+rVV10": [5.5, 6.9, 7.9], "optB88-vdW": [3.3, 5.1, 6.4], "RPBE": [3.2, 5.0, 6.3], "range": [2.3, 1.9, 1.6], "range_without_RPBE": [2.2, 1.8, 1.5]}}, "backward": {"rev-vdW-DF2_zero_point_change_to_the_top_eV": 0.0, "rev-vdW-DF2_prefactor_over_the_top_at_300_°C_per_s": "8.7e+12", "log10_rate_constant_per_s": {"rev-vdW-DF2": [3.5, 5.2, 6.4], "r²SCAN+rVV10": [2.4, 4.3, 5.6], "optB88-vdW": [3.7, 5.4, 6.5], "RPBE": [3.8, 5.4, 6.5], "range": [1.4, 1.1, 0.9], "range_without_RPBE": [1.3, 1.1, 0.9]}}, "from_the_gas": {"about": "Of an ideal gas that is trapped at every collision, and then either leaves or takes this step, on 15 sites a nm².", "collisions_per_site_and_s_at_10_Pa": [16000.0, 14000.0, 13000.0], "log10_chance_per_collision": {"rev-vdW-DF2": [-0.7, -1.1, -1.3], "r²SCAN+rVV10": [0.0, 0.0, 0.0], "optB88-vdW": [-2.4, -2.5, -2.5], "RPBE": [-8.9, -7.8, -7.0], "range": [8.9, 7.8, 7.0], "range_without_RPBE": [2.4, 2.5, 2.5]}}}, "in_rev-vdW-DF2": {"apart": {"HCN*": "C to 1 Pt; N to 1 Pt", "CN*": "C to 3 Pt; N to 1 Pt", "H*": "H to 3 Pt"}, "along_the_path": {"before": {"eV_against_the_top_on_the_structures_mesh": -0.86, "parting_C1–H2_Å": 1.1, "bonded": "C to 2 Pt; N to 1 Pt"}, "top": {"eV_against_the_top_on_the_structures_mesh": 0.0, "parting_C1–H2_Å": 1.35, "bonded": "C to 3 Pt; H to 1 Pt; N to 1 Pt"}, "after": {"eV_against_the_top_on_the_structures_mesh": -0.8, "parting_C1–H2_Å": 2.98, "bonded": "C to 3 Pt; H to 2 Pt; N to 1 Pt"}}, "at_the_top": {"bonds_to_the_slab_Å": {"C1–Pt(s)": [2.04, 2.26, 2.33], "H2–Pt(s)": [1.72], "N3–Pt(s)": [2.16]}, "own_bonds_Å": {"C1–H2": 1.35, "C1–N3": 1.24}, "bader_charge_e": -0.31, "bader_charges_e": {"C1": 0.54, "H2": 0.11, "N3": -0.96}, "work_function_eV": {"clean": 5.95, "with_it": 6.0}, "d_band_centre_of_the_bonded_atoms_when_clean_eV": -2.18, "largest_move_of_a_slab_atom_Å": 0.22, "wavenumbers_cm-1": "571i 124 205 241 318 454 698 1549 1651", "structure_Å": "C1 0.00 0.00 1.42; H2 1.28 0.30 1.70; N3 -0.48 -0.95 2.05; Pt(s) -0.62 -1.78 0.06; Pt(s) -0.87 1.28 0.09; Pt(s) 1.82 0.14 0.08"}}, "notes": ["No barrier was sought between the gas and its adsorbed state."], "run_times": ["a search for a fragment's poses with the learned potential PET-MAD (79 atoms): 198 s on 16 vCPUs (Intel Xeon).", "a search for a step's saddles with the learned potential PET-MAD (79 atoms): 1,328 s on 16 vCPUs (Intel Xeon).", "rev-vdW-DF2 search for a saddle and its ends in our DFT code, with the learned potential PET-MAD choosing the steps (79 atoms): 2,136 s on 16 vCPUs (Intel Xeon).", "rev-vdW-DF2 relaxation of a slab in our DFT code (76 atoms): 85 s on 16 vCPUs (Intel Xeon).", "rev-vdW-DF2 single point on a slab in our DFT code, with a search for lower electronic states, 3 runs (76 to 79 atoms): 46 to 482 s each on 16 vCPUs (AMD EPYC, Intel Xeon).", "r²SCAN+rVV10 single point on a slab in our DFT code, with a search for lower electronic states, 2 runs (76 to 79 atoms): 208 to 231 s each on 16 vCPUs (AMD EPYC).", "optB88-vdW single point on a slab in our DFT code, with a search for lower electronic states, 2 runs (76 to 79 atoms): 71 s each on 16 vCPUs (AMD EPYC).", "RPBE single point on a slab in our DFT code, with a search for lower electronic states, 2 runs (76 to 79 atoms): 78 to 166 s each on 16 vCPUs (AMD EPYC, Intel Xeon).", "searches for saddles and their ends with a learned potential, and not DFT (79 atoms): 21 s on one shared H100.", "rev-vdW-DF2 force constants of an adsorbate by finite differences in our DFT code (79 atoms): 732 s on 16 vCPUs (Intel Xeon)."]}